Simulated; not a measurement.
{"formula": "LiTa3O8", "space_group": "C2/c", "property": "electric field gradients and quadrupole couplings", "method": {"name": "r²SCAN", "program": "dft", "known_error": "In our tests on 74 crystals, 83 quadrupole couplings of various elements lay typically 10% from the measured ones, and within 25% four times in five, though small ones can be far off."}, "notes": ["The gradients are for atoms at rest. Vzz is the tensor's principal value of largest size. A coupling is the size of eQVzz/h, for the isotope's tabulated quadrupole moment Q (Stone, IAEA, INDC(NDS)-0833, 2021). A site's number counts its element's sites in the structure's order.", "Spin–orbit coupling is left out, which can move the gradients at and beside Ta. In our tests it moved some heavy elements' by next to nothing, and Bi's in Bi₂Se₃ by over half.", "The remaining notes are on the crystal's structure and ground state.", "In a wide-gap oxide of Ti, V, Nb, Ta, Mo or W, the gap in r²SCAN is typically 0 to 15% below the measured edge of absorption, by our tests."], "caution": "Some of these results are doubtful; see the notes after them.", "values": {"sites": {"Li": {"Vzz_1e21_V_per_m2": -0.027, "asymmetry": 0.9, "Vzz_axis": "at 41° to its shortest bond (to O)", "isotope": "7Li", "quadrupole_coupling_size_MHz": 0.026, "highest_NQR_line_MHz": 0.015}, "Ta1": {"Vzz_1e21_V_per_m2": 17.5, "asymmetry": 0.66, "isotope": "181Ta", "quadrupole_coupling_size_MHz": 1338, "highest_NQR_line_MHz": 274}, "Ta2": {"Vzz_1e21_V_per_m2": 19.1, "asymmetry": 0.64, "isotope": "181Ta", "quadrupole_coupling_size_MHz": 1465, "highest_NQR_line_MHz": 301}, "O1": {"Vzz_1e21_V_per_m2": 2.03, "asymmetry": 0.72, "isotope": "17O", "quadrupole_coupling_size_MHz": 1.25, "highest_NQR_line_MHz": 0.347}, "O2": {"Vzz_1e21_V_per_m2": 2.25, "asymmetry": 0.59, "isotope": "17O", "quadrupole_coupling_size_MHz": 1.39, "highest_NQR_line_MHz": 0.395}, "O3": {"Vzz_1e21_V_per_m2": -3.19, "asymmetry": 0.4, "isotope": "17O", "quadrupole_coupling_size_MHz": 1.97, "highest_NQR_line_MHz": 0.575}, "O4": {"Vzz_1e21_V_per_m2": -1.99, "asymmetry": 0.61, "isotope": "17O", "quadrupole_coupling_size_MHz": 1.23, "highest_NQR_line_MHz": 0.347}}}, "structure": {"cell": {"a": 9.429, "b": 11.565, "c": 5.045, "beta": 90.94}, "sites": [["Li", "4e", 0, 0.1572, 0.25], ["Ta", "4e", 0, 0.6692, 0.25], ["Ta", "8f", 0.2406, 0.0868, 0.7463], ["O", "8f", 0.1166, 0.3219, 0.0754], ["O", "8f", 0.1167, 0.197, 0.6048], ["O", "8f", 0.1325, 0.4366, 0.5818], ["O", "8f", 0.1461, 0.0491, 0.064]], "relaxed_in": "r²SCAN", "starting_structure": "a measured one from the Crystallography Open Database"}, "ground_state": {"method": "r²SCAN", "program": "dft", "energy_above_hull_meV_per_atom": 0, "magnetic_order": "none"}, "notes_on_the_results": {"notes": ["Where the asymmetry is near 1, Vzz's sign and axis say little.", "The remaining notes are on the crystal's structure and ground state.", "The crystal's relaxation moved far from the starting structure.", "Learned potentials relaxed some other structures of this formula and put them higher, and DFT didn't calculate them, so one may still be lower."]}, "run_times": {"this_property": ["r²SCAN single point with electric field gradients (24 atoms, 144 k-points): 5 s on 16 vCPUs (AMD EPYC)."]}}